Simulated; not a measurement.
{"formula": "ZrNbSb", "space_group": "Pnma", "property": "relaxed structure and formation energy", "method": {"name": "r²SCAN", "program": "dft", "known_error": "On compounds other than oxides and halides in our tests, it missed measured formation enthalpies by 0.06 eV per atom and volumes by 1.6% on average. Its competing phases and elements may have used any of our builds. Put on one zero, their energies agreed within 0.13 meV per atom in nine of ten, but about one magnetic run in fifty ended in another state."}, "notes": ["A learned potential took the relaxation's first steps, and DFT finished it. No distortion of lower symmetry was looked for, except any that an order of spins or orbitals brings, so the crystal may be unstable against one.", "The values with spin–orbit coupling rest on a further run, with no atom moved. All the others leave it out.", "The hull is built from a list of measured and predicted phases of these elements, in the same method. Most of those were relaxed by a learned potential and then loosely by DFT, which in a few left the potential's cell as it was.", "In our tests the cohesive energies of 22 transition metals missed by 0.4 eV per atom on average, and a compound carries its elements' errors in proportion.", "The states at the Fermi level are averaged over about 0.1 eV.", "The formation energy is relative to ω-Zr (lower in r²SCAN than its usual form), bcc Nb and rhombohedral Sb."], "caution": "Some of these results are doubtful; see the notes after them.", "structure": {"cell": {"a": 7.368, "b": 3.812, "c": 8.956}, "sites": [["Zr", "4c", 0.0578, 0.25, 0.1689], ["Nb", "4c", 0.1259, 0.25, 0.5611], ["Sb", "4c", 0.2422, 0.25, 0.8618]], "relaxed_in": "r²SCAN", "before_relaxation": {"source": "a calculated one from the Open Quantum Materials Database", "space_group": "Pnma", "cell": {"a": 7.42, "b": 3.799, "c": 8.984}, "sites": [["Zr", "4c", 0.0566, 0.25, 0.1685], ["Nb", "4c", 0.125, 0.25, 0.5618], ["Sb", "4c", 0.2427, 0.25, 0.8619]]}}, "values": {"formation_energy_eV_per_atom": -0.62, "energy_above_hull_meV_per_atom": 7, "cohesive_energy_eV_per_atom": 5.51, "band_gap_eV": 0.0, "states_at_fermi_level_per_eV_per_atom": 0.45, "unenhanced_sommerfeld_coefficient_mJ_per_K2_per_mol_of_atoms": 1.07, "density_g_per_cm3": 8.08, "volume_Å3_per_atom": 20.96, "magnetic_order": "none", "formation_energy_with_spin_orbit_eV_per_atom": -0.62, "band_gap_with_spin_orbit_eV": 0.0, "states_at_fermi_level_with_spin_orbit_per_eV_per_atom": 0.45, "dimensions_of_bonding": 3, "is_polar": false, "nearest_neighbours_Å": {"Nb–Sb": 2.79, "Zr–Sb": 2.93}, "neighbours": {"Zr": "5 Sb (2 at 2.93, 2 at 2.97 and 1 at 3.07 Å), 5 Nb (2 at 3.16, 2 at 3.36 and 1 at 3.55 Å) and 2 Zr at 3.68 Å", "Nb": "4 Sb (2 at 2.79, 1 at 2.83 and 1 at 2.91 Å), 2 Nb at 2.88 Å and 5 Zr (2 at 3.16, 2 at 3.36 and 1 at 3.55 Å)", "Sb": "4 Nb (2 at 2.79, 1 at 2.83 and 1 at 2.91 Å) and 5 Zr (2 at 2.93, 2 at 2.97 and 1 at 3.07 Å)"}, "shortest_distances_of_other_pairs_Å": {"Sb–Sb": 3.81}, "lowest_mixture_of_other_formulas": [{"formula": "Zr10Sb7", "space_group": "P-31m", "share_of_atoms": 0.515, "formation_energy_eV_per_atom": -0.831, "structure_is_from": "our own calculations"}, {"formula": "Nb3Sb", "space_group": "Pm-3n", "share_of_atoms": 0.364, "formation_energy_eV_per_atom": -0.364, "structure_is_from": "the Materials Project"}, {"formula": "ZrNb2Sb", "space_group": "Cmcm", "share_of_atoms": 0.121, "formation_energy_eV_per_atom": -0.466, "structure_is_by_analogy": true}], "energy_above_that_mixture_meV_per_atom": -3}, "notes_on_the_results": {"notes": ["The crystal lies 7 meV per atom above another structure of this formula, one from our own calculations in space group I4/mmm. That structure has a formation energy of −0.627 eV per atom and 21.2 Å³ per atom, and is listed with 6 atoms in its primitive cell. On its own mesh of k-points, that structure's gap is zero in r²SCAN.", "The relaxed crystal is itself among the listed phases, one built by analogy with a form of ZrNbP.", "No lower state came from starting with parallel or opposed spins."]}, "run_times": {"relaxation_and_ground_state": ["The learned potential PET-MAD, first guess at the structure, which DFT may not use (12 atoms): 14 s on 4 vCPUs (AMD EPYC).", "r²SCAN single point, 8 runs (12 atoms): from 16 s (144 k-points, light settings) to 47 s (126 k-points, spin-polarised, light settings) on 4 vCPUs (Intel Xeon), summing to 4.4 min.", "r²SCAN single point, 4 runs: from 8 s (12 atoms, 126 k-points, spin-polarised, light settings) to 23 s (24 atoms, 72 k-points, spin-polarised, light settings) on 16 vCPUs (AMD EPYC), summing to 62 s.", "r²SCAN relaxation (12 atoms, 168 k-points, 6 steps): 14 s on 16 vCPUs (AMD EPYC).", "r²SCAN single point with band energies (12 atoms, 200 k-points, bands at 186 k-points): 25 s on 16 vCPUs (Intel Xeon).", "r²SCAN single point with density of states (12 atoms, 72 k-points, 576-point k-mesh for the density of states): 14 s on 16 vCPUs (AMD EPYC).", "r²SCAN+SOC single point with density of states (12 atoms, 72 k-points, 576-point k-mesh for the density of states): 40 s on 16 vCPUs (AMD EPYC).", "Together these used 60 vCPU-minutes."]}}